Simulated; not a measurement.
{"formula": "Ba2Mg3AuSn4", "space_group": "P-4m2", "property": "optical response and colour of a metal", "method": {"name": "r²SCAN", "program": "dft", "known_error": "In our tests on 21 metals, its reflectance near 633 nm missed the measured one by 4 percentage points in the median, but by 19 to 28 in copper, TiN and AuAl₂, and in an earlier test by 38 in VN."}, "notes": ["The spectrum is that of independent particles, without local fields or spin–orbit coupling. The free electrons' damping isn't calculated, but taken as 0.1 eV. The transitions between bands are smeared by 0.1 eV, and their lifetimes, which would smooth peaks and dips, are left out.", "A reflectance is a flat surface's at normal incidence, and the colour is that of its mirror reflection in daylight. They and ε are means over polarisations. The film is free-standing and has that mean ε, and the sunlight is AM1.5G. The sphere is far smaller than the wavelength, and a value for a range is a mean over photon energy. The dip is the lowest clear local minimum from 390 to 750 nm, and its place is only rough.", "The lowest plasmon is taken as the first energy at which ε₁ rises through zero with an ε₂ under 2, or under 5 if that zero is sharp. The strongest peak of energy loss can lie far higher. Over 8 eV ε₁ often grazes zero, so the plasmon can be many eV wide, and another zero could have counted. Its energy hasn't been tested against measurement."], "structure": {"cell": {"a": 4.845, "c": 12.045}, "sites": [["Ba", "2g", 0, 0.5, 0.2407], ["Mg", "1a", 0, 0, 0], ["Mg", "2g", 0, 0.5, 0.637], ["Au", "1b", 0.5, 0.5, 0], ["Sn", "1c", 0.5, 0.5, 0.5], ["Sn", "1d", 0, 0, 0.5], ["Sn", "2g", 0, 0.5, 0.8717]], "relaxed_in": "r²SCAN", "starting_structure": "a calculated one from the Alexandria database"}, "values": {"unscreened_plasma_energy_of_free_electrons_eV": 3.51, "least_unscreened_plasma_energy_over_polarisations_eV": 2.18, "polarisation_of_plasmon_and_onset": "across c", "lowest_plasmon_eV": 11.22, "interband_onset_eV": null, "reflectance_percent": {"450 nm": 56, "550 nm": 48, "633 nm": 42, "650 nm": 42}, "permittivity_at_633_nm": {"ε1": 6.4, "ε2": 15}, "dip_in_reflectance": {"wavelength_nm": 650, "reflectance_percent": 42}, "interband_ε2": {"0.5 eV": 53, "0.75 eV": 23, "1 eV": 11, "1.25 eV": 8.9, "1.5 eV": 9.7, "2 eV": 15, "3 eV": 14, "5 eV": 5.0}, "colour_CIELAB": {"L*": 75, "a*": -2, "b*": -8, "C*": 8}, "sunlight_absorbed_by_an_opaque_piece_percent": 45, "daylight_through_a_10_nm_film_percent": 25, "width_of_hyperbolic_range_eV": 0.34, "absorption_of_a_small_sphere_in_water_um2_per_um3": {"400 to 700 nm": 14, "700 to 1350 nm": 8.5}, "mean_interband_ε2_from_800_to_2500_nm": 18}, "ground_state": {"method": "r²SCAN", "program": "dft", "energy_above_hull_meV_per_atom": 84, "magnetic_order": "none"}, "notes_on_the_results": {"notes": ["The free electrons' plasma energy is 3.51 eV (4.0 across c and 2.2 along c). The plasmon is given for light polarised across c, where the crystal conducts best. That polarisation's ε₁ first rises through zero at 1.66 eV, but with an ε₂ of 9.4 that is too damped to count as a plasmon. The lowest zero that is sharp, or has little loss, is the plasmon at 11.22 eV.", "Up to 8 eV, the mean ε₂ of the transitions between bands has a local peak of 20 at 2.5 eV. For light polarised across c, the ε₂ of the transitions between bands is already over 1 at 0.3 eV, the lowest energy that is looked at, so no onset is given. A clear window, in which it stays under 1 just above the plasmon, is looked for only where the plasmon lies under 5 eV.", "At 633 nm, by axis, ε is 4.4 + 11i across c and 10 + 23i along c. Depending on the polarisation, it reflects 38% across c and 51% along c, a contrast of 13 points.", "Between 0.5 and 5 eV, a small sphere of it in water absorbs with its most prominent peak at 1.52 eV, where its cross-section for each volume is 14 μm² per μm³ and ε is −3.4 + 8.2i for the polarisation that absorbs most. By 5 eV that cross-section has risen further, to 108. The sphere's plasmon needs ε₁ near −3.5 and a small ε₂.", "From 1.04 eV to 1.38 eV the crystal is hyperbolic: ε₁ is negative for one polarisation and positive for another, and in both larger in size than ε₂. The loss matters least at 1.20 eV, where ε is −16 + 10i across c and 13 + 8.2i along c. Its lower end is set by the positive ε₁, and just beyond it ε is 6.8 + 7.1i along c. Its upper end is set by the negative ε₁, and just beyond it ε is −8.2 + 8.4i across c."]}, "run_times": {"this_property": ["r²SCAN single point with independent-particle optics (10 atoms, 256 k-points, 128-point k-mesh for the optics, 152 bands, k·p interpolation between the k-points): 2.4 min on 4 vCPUs (AMD EPYC)."]}}